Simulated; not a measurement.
{"formula": "BaHgSe2", "space_group": "Pmc2_1", "property": "the gap and the moments in a hybrid functional", "method": {"name": "a hybrid functional, starting from the crystal as relaxed in r²SCAN+rVV10", "program": "dft", "settings": {"hybrid": "PBE0"}, "run_in": "PBE0", "as_run": ["The DFT code calculated the crystal as relaxed in r²SCAN+rVV10, with no atom moved, in PBE0, which has 25% exact exchange at every range, with the rest of exchange and correlation from PBE."], "in_general": "Bands and any moments are made self-consistent in the hybrid from the ground state's magnetic order, with atoms held and without spin–orbit coupling. The less a crystal screens, the more exact exchange it needs. In our tests against 125 nonmagnetic solids' measured gaps, HSE06 was mostly nearer where PBE0 gave under 5 eV, which averaged 0.5 too wide. PBE0 was nearer above. Beyond 6.5 eV both fell short. The DFT code gives the levels and the moments, and our own scripts find the band edges among them."}, "notes": ["The DFT code calculated the crystal as relaxed in r²SCAN+rVV10, with no atom moved, in PBE0, which has 25% exact exchange at every range, with the rest of exchange and correlation from PBE."], "structure": {"cell": {"a": 4.374, "b": 14.906, "c": 7.608}, "sites": [["Ba", "2a", 0, 0.1012, 0], ["Ba", "2a", 0, 0.3916, 0.3201], ["Hg", "2b", 0.5, 0.1433, 0.5066], ["Hg", "2b", 0.5, 0.3515, 0.8395], ["Se", "2a", 0, 0.2263, 0.621], ["Se", "2b", 0.5, 0.0164, 0.2755], ["Se", "2b", 0.5, 0.2603, 0.1116], ["Se", "2b", 0.5, 0.4701, 0.6113]], "relaxed_in": "r²SCAN+rVV10", "starting_structure": "a measured one from the Crystallography Open Database"}, "values": {"band_gap_by_PBE0_in_eV": 2.15}, "notes_on_the_results": {"notes": ["Band gap (PBE0): 2.15 eV, indirect, from a point near k = (0.05, 0, 0) to the zone-boundary point k = (0, 0.5, 0). At their nearest, the two edges' k-points lie 0.22 Å⁻¹ apart. The least direct gap is 2.20 eV, at the zone-boundary point k = (0, 0.5, 0). r²SCAN+rVV10's own gap is 1.16 eV, and its least direct gap is 1.20 eV. Here k is in the reciprocal axes of the conventional cell."]}, "run_times": {"this_calculation": ["PBE0 single point with band energies (16 atoms, 30 k-points, bands at 6 k-points): 61 s on 32 vCPUs (AMD EPYC)."]}}